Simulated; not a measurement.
{"material": "monolayer arsenene on Ga(010)", "family": "contacts to monolayer semiconductors", "design": {"channel": "arsenene", "contact": "Ga", "face": null}, "system": "monolayer arsenene on Ga(010)", "channel": "arsenene", "contact": "Ga", "contact_structure": "α-gallium", "contact_face": "(010)", "method": "One unstrained sheet on a slab of the contact, relaxed in r²SCAN+rVV10 by our DFT code, with 0.1 eV of Gaussian smearing, from a structure that the learned potential PET-MAD had chosen and relaxed. The free sheet's HSE06 band edges, with spin–orbit shifts from r²SCAN in VASP, are placed by the electrostatic potential at the sheet's innermost atoms. The values are the cells' weighted mean.", "check_against_measurements": {"summary": "Against published spectra of 18 monolayers on clean conductors (such as those of Bruix et al.), hole barriers were 0.20 eV off (root mean square, and 0.64 at worst), and the change from one channel to another 0.13 eV off, while three monolayer transistors' electron barriers (Xing et al. and Liu et al.) were 0.16 to 0.63 eV under the calculated ones. The change from one contact to another is much less sure: in those spectra it was 0.23 eV off, no better than predicting no change (0.20), and in devices, mostly of thicker flakes that were calculated as one sheet, it was 0.34 eV off against 0.42, a gain that rests on one laboratory's series, with only 5 of 14 large calculated changes measured at half their size or more. One more measured contact gave no result, as its relaxation didn't settle. A later comparison, with one spectrum each of MoSSe, WSSe, PtTe₂, phosphorene, arsenene and PbI₂ (such as that of Sakano et al.), was worse: their hole barriers were 0.38 eV off (0.73 for phosphorene), and a change of channel 0.41 eV, against 0.73 for predicting none. Beyond those, only the dichalcogenides of Mo and W, PtSe₂, InSe and GaSe were compared. The other properties, the metallic compounds and most of the other contacts weren't.", "properties": {"electron barrier": {"bar": "missed, with an error of 0.23 eV in a change of contact in spectra, against 0.20 for predicting no change, though it met the bar in devices and, over all the spectra, for a change of channel", "least_change_taken_as_resolved": "0.45 eV"}, "hole barrier": {"bar": "missed, with an error of 0.23 eV in a change of contact in spectra, against 0.20 for predicting no change, though it met the bar in devices and, over all the spectra, for a change of channel", "least_change_taken_as_resolved": "0.45 eV"}}, "failed": {"a barrier's change between two contacts, against spectra": "an error in a change of 0.23 eV, against a bar of 0.40 and 0.20 for predicting no change, though it beat that against devices"}}, "limits": "This is an ideal, clean and static contact to an undoped sheet, unlike a metal that is evaporated straight onto one. The free sheet's edges are moved rigidly, which leaves out the contact's screening of the gap and the mixing of their states. Barriers read from transistors can be far lower. Only pure Fe, Co and Ni have spin, and no charge density wave is looked for. The sheet can shift one thin slab's work function by up to about 0.3 eV.", "caution": "Some of these results are doubtful; see the notes after them.", "definitions": "The electron barrier is the sheet's conduction edge less the Fermi level, and the hole barrier the Fermi level less its valence edge. The spacing is between the two facing planes of atoms. The work of separation parts the two without letting either relax.", "free_sheet": {"structure": "buckled honeycomb", "lattice_A": [3.559, 3.559], "ionisation_energy_eV": 5.683, "electron_affinity_eV": 3.578}, "values": {"electron_barrier_eV": 0.718, "hole_barrier_eV": 1.387, "work_function_of_slab_underside_eV": 4.908, "vacuum_level_change_on_adding_sheet_eV": -0.625, "rigid_work_of_separation_J_per_m2": 1.268, "spacing_between_outer_planes_A": 2.385}, "cells": [{"contact_thickness": "6 planes", "contact_strains": [0.0137, -0.0267], "area_A2": 98.75, "weight": 0.5, "values": {"electron_barrier_eV": 0.723, "hole_barrier_eV": 1.382, "work_function_of_slab_underside_eV": 4.887, "vacuum_level_change_on_adding_sheet_eV": -0.602, "rigid_work_of_separation_J_per_m2": 1.245, "spacing_between_outer_planes_A": 2.391}, "largest_force_eV_per_A": 0.035, "structure_from_learned_potential": {"cell_A": [[0.0, 6.165, 0.0], [-16.017, -3.083, 0.0], [0.0, 0.0, 27.405]], "symbols": ["As", "As", "As", "As", "As", "As", "As", "As", "As", "As", "As", "As", "As", "As", "As", "As", "As", "As", "Ga", "Ga", "Ga", "Ga", "Ga", "Ga", "Ga", "Ga", "Ga", "Ga", "Ga", "Ga", "Ga", "Ga", "Ga", "Ga", "Ga", "Ga", "Ga", "Ga", "Ga", "Ga", "Ga", "Ga", "Ga", "Ga", "Ga", "Ga", "Ga", "Ga", "Ga", "Ga", "Ga", "Ga", "Ga", "Ga", "Ga", "Ga", "Ga", "Ga", "Ga", "Ga", "Ga", "Ga", "Ga", "Ga", "Ga", "Ga", "Ga", "Ga", "Ga", "Ga", "Ga", "Ga", "Ga", "Ga", "Ga", "Ga", "Ga", "Ga"], "positions_A": [[-16.294, 0.602, 18.752], [-14.539, 1.869, 19.903], [-12.812, 0.591, 18.711], [-10.957, 1.759, 19.829], [-14.567, 3.834, 18.503], [-13.246, 4.934, 20.303], [-9.097, 0.634, 18.675], [-7.466, 1.702, 20.405], [-10.878, 3.738, 18.33], [-9.309, 4.716, 19.969], [-5.719, 0.696, 19.019], [-3.74, 1.68, 20.096], [-7.319, 3.7, 18.972], [-5.576, 4.785, 20.306], [-2.193, 0.716, 18.396], [0.147, 1.836, 20.316], [-3.888, 3.716, 18.745], [-2.076, 4.893, 19.898], [-3.158, 3.028, 16.223], [-0.092, -0.006, 16.357], [-9.577, 2.958, 16.305], [-6.363, 0.027, 16.471], [-12.784, -0.085, 16.144], [-0.528, 3.595, 16.164], [-13.278, -2.6, 16.209], [-6.938, 3.665, 16.332], [-3.681, 0.461, 16.332], [-10.17, 0.344, 16.268], [-4.829, 4.589, 14.858], [-1.623, 1.434, 14.776], [-11.148, -1.692, 14.72], [-8.034, 1.399, 14.866], [-14.424, 1.535, 14.858], [-2.226, 5.062, 14.806], [-15.016, -1.158, 14.843], [-8.594, -1.17, 14.853], [-5.415, 1.991, 14.919], [-11.729, 1.948, 14.84], [-1.602, 4.624, 12.448], [-14.416, -1.541, 12.448], [-8.009, -1.541, 12.448], [-4.805, 1.541, 12.448], [-11.212, 1.541, 12.448], [-14.961, 2.066, 12.448], [-11.757, -1.017, 12.448], [-5.35, -1.017, 12.448], [-2.147, 2.066, 12.448], [-8.554, 2.066, 12.448], [-3.204, 0.0, 10.98], [0.0, 3.082, 10.98], [-9.61, 0.0, 10.98], [-6.407, 3.082, 10.98], [-12.814, 3.082, 10.98], [-0.545, 0.525, 10.98], [-13.359, 0.525, 10.98], [-6.952, 0.525, 10.98], [-3.749, 3.607, 10.98], [-10.156, 3.607, 10.98], [-16.017, -3.082, 8.564], [-12.814, 0.0, 8.564], [-6.407, 0.0, 8.564], [-3.204, 3.082, 8.564], [-9.61, 3.082, 8.564], [-13.359, -2.558, 8.564], [-10.156, 0.525, 8.564], [-3.749, 0.525, 8.564], [-0.545, 3.607, 8.564], [-6.952, 3.607, 8.564], [-1.602, 1.541, 7.0], [-14.416, 1.541, 7.0], [-8.009, 1.541, 7.0], [-4.805, 4.624, 7.0], [-11.212, -1.541, 7.0], [-14.961, -1.017, 7.0], [-11.757, 2.066, 7.0], [-5.35, 2.066, 7.0], [-2.147, 5.148, 7.0], [-8.554, -1.017, 7.0]]}, "structure_after_dft": {"cell_A": [[0.0, 6.165, 0.0], [-16.017, -3.083, 0.0], [0.0, 0.0, 27.405]], "symbols": ["As", "As", "As", "As", "As", "As", "As", "As", "As", "As", "As", "As", "As", "As", "As", "As", "As", "As", "Ga", "Ga", "Ga", "Ga", "Ga", "Ga", "Ga", "Ga", "Ga", "Ga", "Ga", "Ga", "Ga", "Ga", "Ga", "Ga", "Ga", "Ga", "Ga", "Ga", "Ga", "Ga", "Ga", "Ga", "Ga", "Ga", "Ga", "Ga", "Ga", "Ga", "Ga", "Ga", "Ga", "Ga", "Ga", "Ga", "Ga", "Ga", "Ga", "Ga", "Ga", "Ga", "Ga", "Ga", "Ga", "Ga", "Ga", "Ga", "Ga", "Ga", "Ga", "Ga", "Ga", "Ga", "Ga", "Ga", "Ga", "Ga", "Ga", "Ga"], "positions_A": [[-16.56, 0.491, 18.692], [-14.801, 1.726, 19.846], [-13.052, 0.469, 18.678], [-11.251, 1.646, 19.843], [-14.776, 3.666, 18.428], [-13.435, 4.804, 20.248], [-9.417, 0.473, 18.75], [-7.719, 1.485, 20.35], [-11.125, 3.59, 18.326], [-9.662, 4.588, 20.063], [-5.96, 0.448, 19.038], [-3.996, 1.603, 19.956], [-7.619, 3.612, 19.112], [-5.907, 4.639, 20.474], [-2.403, 0.546, 18.386], [-0.097, 1.68, 20.187], [-4.23, 3.587, 18.528], [-2.442, 4.68, 19.788], [-3.193, 3.03, 16.23], [-0.157, 0.016, 16.295], [-9.65, 3.027, 16.311], [-6.37, -0.068, 16.402], [-12.793, -0.067, 16.098], [-0.586, 3.606, 16.11], [-13.253, -2.571, 16.294], [-6.988, 3.573, 16.491], [-3.755, 0.465, 16.259], [-10.169, 0.455, 16.199], [-4.798, 4.586, 14.839], [-1.629, 1.502, 14.783], [-11.114, -1.632, 14.744], [-7.968, 1.495, 14.906], [-14.432, 1.594, 14.889], [-2.242, 5.119, 14.78], [-14.995, -1.104, 14.852], [-8.548, -1.109, 14.893], [-5.4, 2.055, 14.908], [-11.777, 2.041, 14.822], [-1.602, 4.624, 12.457], [-14.416, -1.541, 12.457], [-8.009, -1.541, 12.457], [-4.805, 1.541, 12.457], [-11.212, 1.541, 12.457], [-14.961, 2.066, 12.457], [-11.757, -1.017, 12.457], [-5.35, -1.017, 12.457], [-2.147, 2.066, 12.457], [-8.554, 2.066, 12.457], [-3.204, 0.0, 11.001], [0.0, 3.082, 11.001], [-9.61, 0.0, 11.001], [-6.407, 3.082, 11.001], [-12.814, 3.082, 11.001], [-0.545, 0.525, 11.001], [-13.359, 0.525, 11.001], [-6.952, 0.525, 11.001], [-3.749, 3.607, 11.001], [-10.156, 3.607, 11.001], [-16.017, -3.082, 8.588], [-12.814, 0.0, 8.588], [-6.407, 0.0, 8.588], [-3.204, 3.082, 8.588], [-9.61, 3.082, 8.588], [-13.359, -2.558, 8.588], [-10.156, 0.525, 8.588], [-3.749, 0.525, 8.588], [-0.545, 3.607, 8.588], [-6.952, 3.607, 8.588], [-1.602, 1.541, 6.991], [-14.416, 1.541, 6.991], [-8.009, 1.541, 6.991], [-4.805, 4.624, 6.991], [-11.212, -1.541, 6.991], [-14.961, -1.017, 6.991], [-11.757, 2.066, 6.991], [-5.35, 2.066, 6.991], [-2.147, 5.148, 6.991], [-8.554, -1.017, 6.991]]}}, {"contact_thickness": "8 planes", "contact_strains": [0.0137, -0.0267], "area_A2": 98.75, "weight": 0.5, "values": {"electron_barrier_eV": 0.712, "hole_barrier_eV": 1.392, "work_function_of_slab_underside_eV": 4.929, "vacuum_level_change_on_adding_sheet_eV": -0.648, "rigid_work_of_separation_J_per_m2": 1.291, "spacing_between_outer_planes_A": 2.38}, "largest_force_eV_per_A": 0.017, "structure_from_learned_potential": {"cell_A": [[0.0, 6.165, 0.0], [-16.017, -3.083, 0.0], [0.0, 0.0, 31.194]], "symbols": ["As", "As", "As", "As", "As", "As", "As", "As", "As", "As", "As", "As", "As", "As", "As", "As", "As", "As", "Ga", "Ga", "Ga", "Ga", "Ga", "Ga", "Ga", "Ga", "Ga", "Ga", "Ga", "Ga", "Ga", "Ga", "Ga", "Ga", "Ga", "Ga", "Ga", "Ga", "Ga", "Ga", "Ga", "Ga", "Ga", "Ga", "Ga", "Ga", "Ga", "Ga", "Ga", "Ga", "Ga", "Ga", "Ga", "Ga", "Ga", "Ga", "Ga", "Ga", "Ga", "Ga", "Ga", "Ga", "Ga", "Ga", "Ga", "Ga", "Ga", "Ga", "Ga", "Ga", "Ga", "Ga", "Ga", "Ga", "Ga", "Ga", "Ga", "Ga", "Ga", "Ga", "Ga", "Ga", "Ga", "Ga", "Ga", "Ga", "Ga", "Ga", "Ga", "Ga", "Ga", "Ga", "Ga", "Ga", "Ga", "Ga", "Ga", "Ga"], "positions_A": [[-16.289, 0.608, 22.546], [-14.533, 1.874, 23.696], [-12.808, 0.597, 22.503], [-10.951, 1.761, 23.621], [-14.558, 3.839, 22.297], [-13.24, 4.94, 24.096], [-9.092, 0.639, 22.464], [-7.46, 1.712, 24.194], [-10.875, 3.742, 22.125], [-9.3, 4.72, 23.759], [-5.714, 0.705, 22.808], [-3.736, 1.686, 23.891], [-7.311, 3.707, 22.757], [-5.571, 4.793, 24.094], [-2.187, 0.722, 22.191], [0.154, 1.841, 24.109], [-3.879, 3.722, 22.539], [-2.069, 4.899, 23.693], [-3.156, 3.045, 20.016], [-0.091, 0.006, 20.154], [-9.573, 2.968, 20.096], [-6.358, 0.042, 20.259], [-12.784, -0.076, 19.938], [-0.524, 3.608, 19.958], [-13.278, -2.591, 20.001], [-6.934, 3.682, 20.118], [-3.675, 0.479, 20.127], [-10.171, 0.351, 20.063], [-4.823, 4.607, 18.656], [-1.618, 1.453, 18.578], [-11.147, -1.681, 18.521], [-8.032, 1.411, 18.661], [-14.422, 1.548, 18.656], [-2.22, 5.079, 18.603], [-15.01, -1.145, 18.638], [-8.592, -1.155, 18.647], [-5.408, 2.005, 18.712], [-11.723, 1.958, 18.637], [-1.602, 4.624, 16.25], [-14.416, -1.541, 16.25], [-8.009, -1.541, 16.25], [-4.805, 1.541, 16.25], [-11.212, 1.541, 16.25], [-14.961, 2.066, 16.25], [-11.757, -1.017, 16.25], [-5.35, -1.017, 16.25], [-2.147, 2.066, 16.25], [-8.554, 2.066, 16.25], [-3.204, 0.0, 14.813], [0.0, 3.082, 14.813], [-9.61, 0.0, 14.813], [-6.407, 3.082, 14.813], [-12.814, 3.082, 14.813], [-0.545, 0.525, 14.813], [-13.359, 0.525, 14.813], [-6.952, 0.525, 14.813], [-3.749, 3.607, 14.813], [-10.156, 3.607, 14.813], [-16.017, -3.082, 12.442], [-12.814, 0.0, 12.442], [-6.407, 0.0, 12.442], [-3.204, 3.082, 12.442], [-9.61, 3.082, 12.442], [-13.359, -2.558, 12.442], [-10.156, 0.525, 12.442], [-3.749, 0.525, 12.442], [-0.545, 3.607, 12.442], [-6.952, 3.607, 12.442], [-1.602, 1.541, 10.98], [-14.416, 1.541, 10.98], [-8.009, 1.541, 10.98], [-4.805, 4.624, 10.98], [-11.212, -1.541, 10.98], [-14.961, -1.017, 10.98], [-11.757, 2.066, 10.98], [-5.35, 2.066, 10.98], [-2.147, 5.148, 10.98], [-8.554, -1.017, 10.98], [-14.416, -1.541, 8.566], [-11.212, 1.541, 8.566], [-4.805, 1.541, 8.566], [-1.602, 4.624, 8.566], [-8.009, -1.541, 8.566], [-11.757, -1.017, 8.566], [-8.554, 2.066, 8.566], [-2.147, 2.066, 8.566], [-14.961, 2.066, 8.566], [-5.35, -1.017, 8.566], [-16.017, 0.0, 7.0], [-12.814, 3.082, 7.0], [-6.407, 3.082, 7.0], [-3.204, 0.0, 7.0], [-9.61, 0.0, 7.0], [-13.359, 0.525, 7.0], [-10.156, 3.607, 7.0], [-3.749, 3.607, 7.0], [-0.545, 0.525, 7.0], [-6.952, 0.525, 7.0]]}, "structure_after_dft": {"cell_A": [[0.0, 6.165, 0.0], [-16.017, -3.083, 0.0], [0.0, 0.0, 31.194]], "symbols": ["As", "As", "As", "As", "As", "As", "As", "As", "As", "As", "As", "As", "As", "As", "As", "As", "As", "As", "Ga", "Ga", "Ga", "Ga", "Ga", "Ga", "Ga", "Ga", "Ga", "Ga", "Ga", "Ga", "Ga", "Ga", "Ga", "Ga", "Ga", "Ga", "Ga", "Ga", "Ga", "Ga", "Ga", "Ga", "Ga", "Ga", "Ga", "Ga", "Ga", "Ga", "Ga", "Ga", "Ga", "Ga", "Ga", "Ga", "Ga", "Ga", "Ga", "Ga", "Ga", "Ga", "Ga", "Ga", "Ga", "Ga", "Ga", "Ga", "Ga", "Ga", "Ga", "Ga", "Ga", "Ga", "Ga", "Ga", "Ga", "Ga", "Ga", "Ga", "Ga", "Ga", "Ga", "Ga", "Ga", "Ga", "Ga", "Ga", "Ga", "Ga", "Ga", "Ga", "Ga", "Ga", "Ga", "Ga", "Ga", "Ga", "Ga", "Ga"], "positions_A": [[-16.584, 0.491, 22.477], [-14.827, 1.734, 23.619], [-13.072, 0.474, 22.46], [-11.28, 1.665, 23.623], [-14.799, 3.672, 22.2], [-13.435, 4.805, 24.02], [-9.452, 0.482, 22.535], [-7.741, 1.503, 24.099], [-11.15, 3.607, 22.107], [-9.685, 4.596, 23.845], [-5.994, 0.442, 22.795], [-4.035, 1.621, 23.686], [-7.638, 3.637, 22.884], [-5.963, 4.674, 24.276], [-2.421, 0.544, 22.167], [-0.103, 1.687, 23.973], [-4.247, 3.588, 22.234], [-2.492, 4.665, 23.546], [-3.181, 3.023, 20.0], [-0.144, 0.012, 20.071], [-9.656, 3.04, 20.102], [-6.351, -0.065, 20.153], [-12.789, -0.062, 19.894], [-0.578, 3.607, 19.904], [-13.257, -2.557, 20.078], [-6.98, 3.59, 20.274], [-3.749, 0.461, 20.035], [-10.162, 0.473, 19.982], [-4.774, 4.582, 18.622], [-1.617, 1.504, 18.58], [-11.119, -1.627, 18.55], [-7.968, 1.506, 18.702], [-14.424, 1.593, 18.686], [-2.229, 5.127, 18.582], [-14.996, -1.092, 18.646], [-8.551, -1.1, 18.693], [-5.393, 2.066, 18.7], [-11.787, 2.056, 18.618], [-1.602, 4.624, 16.272], [-14.416, -1.541, 16.272], [-8.009, -1.541, 16.272], [-4.805, 1.541, 16.272], [-11.212, 1.541, 16.272], [-14.961, 2.066, 16.272], [-11.757, -1.017, 16.272], [-5.35, -1.017, 16.272], [-2.147, 2.066, 16.272], [-8.554, 2.066, 16.272], [-3.204, 0.0, 14.844], [0.0, 3.082, 14.844], [-9.61, 0.0, 14.844], [-6.407, 3.082, 14.844], [-12.814, 3.082, 14.844], [-0.545, 0.525, 14.844], [-13.359, 0.525, 14.844], [-6.952, 0.525, 14.844], [-3.749, 3.607, 14.844], [-10.156, 3.607, 14.844], [-16.017, -3.082, 12.469], [-12.814, 0.0, 12.469], [-6.407, 0.0, 12.469], [-3.204, 3.082, 12.469], [-9.61, 3.082, 12.469], [-13.359, -2.558, 12.469], [-10.156, 0.525, 12.469], [-3.749, 0.525, 12.469], [-0.545, 3.607, 12.469], [-6.952, 3.607, 12.469], [-1.602, 1.541, 10.998], [-14.416, 1.541, 10.998], [-8.009, 1.541, 10.998], [-4.805, 4.624, 10.998], [-11.212, -1.541, 10.998], [-14.961, -1.017, 10.998], [-11.757, 2.066, 10.998], [-5.35, 2.066, 10.998], [-2.147, 5.148, 10.998], [-8.554, -1.017, 10.998], [-14.416, -1.541, 8.589], [-11.212, 1.541, 8.589], [-4.805, 1.541, 8.589], [-1.602, 4.624, 8.589], [-8.009, -1.541, 8.589], [-11.757, -1.017, 8.589], [-8.554, 2.066, 8.589], [-2.147, 2.066, 8.589], [-14.961, 2.066, 8.589], [-5.35, -1.017, 8.589], [-16.017, 0.0, 6.974], [-12.814, 3.082, 6.974], [-6.407, 3.082, 6.974], [-3.204, 0.0, 6.974], [-9.61, 0.0, 6.974], [-13.359, 0.525, 6.974], [-10.156, 3.607, 6.974], [-3.749, 3.607, 6.974], [-0.545, 0.525, 6.974], [-6.952, 0.525, 6.974]]}}], "notes_on_the_results": {"notes": ["in the first cell, the atoms of the sheet's lowest plane differ in height by 0.8 Å, so the barriers are means over unlike places", "in the second cell, the atoms of the sheet's lowest plane differ in height by 0.8 Å, so the barriers are means over unlike places", "a bond in the sheet has changed by over 10%, so the barriers only say where the free sheet's edges would lie"]}, "run_times": ["starting structure from the learned potential PET-MAD, 2 runs (78 to 98 atoms): 62 to 65 s each on 16 vCPUs (AMD EPYC).", "r²SCAN+rVV10 relaxation in our DFT code (78 atoms): 1,865 s on 16 vCPUs (Intel Xeon).", "r²SCAN+rVV10 single point in our DFT code, 2 runs (78 to 98 atoms): 114 to 150 s each on 60 vCPUs (AMD EPYC).", "r²SCAN+rVV10 single points on the whole and its two parts in our DFT code (78 atoms): 246 s on 16 vCPUs (AMD EPYC).", "r²SCAN+rVV10 relaxation in our DFT code (98 atoms): 780 s on 60 vCPUs (AMD EPYC).", "r²SCAN+rVV10 single points on the whole and its two parts in our DFT code (98 atoms): 196 s on 60 vCPUs (AMD EPYC)."]}